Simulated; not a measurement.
{"formula": "V4O3F9", "space_group": "P1", "property": "relaxed structure and formation energy", "method": {"name": "r²SCAN+U (U = 1 eV on V)", "program": "dft", "known_error": "On oxides and halides with a U in our tests, it missed measured formation enthalpies by 0.03 eV per atom and volumes by 1% on average. Its competing phases and elements may have used any of our builds. Put on one zero, their energies agreed within 0.13 meV per atom in nine of ten, but about one magnetic run in fifty ended in another state."}, "notes": ["DFT took every step of the relaxation. No distortion of lower symmetry was looked for, except any that an order of spins or orbitals brings, so the crystal may be unstable against one.", "The hull is built from a list of measured and predicted phases of these elements, in the same method. Most of those were relaxed by a learned potential and then loosely by DFT, which in a few left the potential's cell as it was.", "The energies of the metals with a U, and of O₂, F₂ and Cl₂, each have a shift that is fitted to measured formation enthalpies.", "In our tests on fluorides of Cr and Co, the method favoured the metal's higher valence by about 0.2 eV per metal atom, which bears on the energy above the hull.", "A label such as V1 counts that element's sites, in the structure's order.", "The formation energy is relative to V's fitted energy, O₂'s fitted energy and F₂'s fitted energy.", "The relaxed crystal is itself among the listed phases, one from the Materials Project.", "In our tests on five chlorides and bromides, the gap in r²SCAN with a U was up to 1.5 eV too narrow. We have tested no fluoride, whose gap may be several eV too narrow.", "r²SCAN+U can choose the wrong magnetic order, or give one to a crystal that really has none."], "caution": "Some of these results are doubtful; see the notes after them.", "structure": {"cell": {"a": 5.107, "b": 5.287, "c": 9.003, "alpha": 73.33, "beta": 89.65, "gamma": 61.3}, "sites": [["V", "1a", 0, 0, 0], ["V", "1a", 0.226, 0.4855, 0.7505], ["V", "1a", 0.5338, 0.9786, 0.5052], ["V", "1a", 0.7694, 0.5162, 0.2477], ["O", "1a", 0.107, 0.2508, 0.8369], ["O", "1a", 0.8925, 0.7521, 0.5828], ["O", "1a", 0.8944, 0.7462, 0.165], ["F", "1a", 0.0208, 0.7642, 0.8701], ["F", "1a", 0.0831, 0.249, 0.4242], ["F", "1a", 0.3912, 0.7672, 0.6661], ["F", "1a", 0.4175, 0.7249, 0.0826], ["F", "1a", 0.4649, 0.2665, 0.6167], ["F", "1a", 0.5179, 0.7488, 0.3754], ["F", "1a", 0.5807, 0.2485, 0.3282], ["F", "1a", 0.5846, 0.276, 0.9142], ["F", "1a", 0.9801, 0.2295, 0.134]], "relaxed_in": "r²SCAN+U (U = 1 eV on V)", "before_relaxation": {"source": "a calculated one from the Materials Project", "space_group": "P1", "cell": {"a": 5.081, "b": 5.275, "c": 8.955, "alpha": 73.22, "beta": 89.56, "gamma": 61.46}, "sites": [["V", "1a", 0, 0, 0], ["V", "1a", 0.2244, 0.4862, 0.7497], ["V", "1a", 0.5319, 0.9784, 0.5059], ["V", "1a", 0.7696, 0.5146, 0.2487], ["O", "1a", 0.1031, 0.2456, 0.8388], ["O", "1a", 0.8978, 0.7469, 0.5849], ["O", "1a", 0.8987, 0.7485, 0.1653], ["F", "1a", 0.0182, 0.7599, 0.8732], ["F", "1a", 0.0827, 0.2482, 0.4274], ["F", "1a", 0.3937, 0.7654, 0.6712], ["F", "1a", 0.4195, 0.7265, 0.0811], ["F", "1a", 0.4718, 0.2643, 0.619], ["F", "1a", 0.5148, 0.7465, 0.3762], ["F", "1a", 0.5814, 0.2467, 0.3265], ["F", "1a", 0.5825, 0.2716, 0.9184], ["F", "1a", 0.9836, 0.2298, 0.1337]]}}, "values": {"formation_energy_eV_per_atom": -2.96, "energy_above_hull_meV_per_atom": 0, "band_gap_eV": 1.43, "gap_is_direct": false, "least_direct_gap_eV": 1.45, "density_g_per_cm3": 3.48, "volume_Å3_per_atom": 12.61, "magnetic_order": "ferromagnetic", "kind_of_order_is_decided_in_this_method": false, "net_moment_μB_per_formula_unit": 5.0, "dimensions_of_bonding": 3, "is_polar": true, "nearest_neighbours_Å": {"V–O": 1.63, "V–F": 1.9}, "neighbours": {"V1": "4 F (1 at 1.90 and 3 at 1.91 Å) and 2 O at 1.95 and 1.96 Å [VF₄O₂ octahedron]", "V2": "2 O at 1.64 and 1.92 Å and 4 F at 1.92 to 2.01 Å [VO₂F₄ octahedron, uneven bonds, angles 83 to 98°]", "V3 and V4": "1 O at 1.63 to 1.65 Å and 5 F at 1.91 to 2.04 Å [VOF₅ octahedron, uneven bonds, angles 81 to 100°]", "O1, O2 and O3": "2 V (1 at 1.63 to 1.65 and 1 at 1.92 to 1.96 Å) (155 to 161° apart)", "F1, F2, F3, F4, F5, F6, F7, F8 and F9": "2 V at 1.90 to 2.04 Å (139 to 155° apart)"}, "shortest_distances_of_other_pairs_Å": {"V–V": 3.48}, "lowest_mixture_of_other_formulas": [{"formula": "VOF2", "space_group": "Cc", "share_of_atoms": 0.5, "formation_energy_eV_per_atom": -2.88, "structure_is_from": "our own calculations"}, {"formula": "V2OF5", "space_group": "C2", "share_of_atoms": 0.5, "formation_energy_eV_per_atom": -3.04, "structure_is_from": "the Materials Project"}], "energy_above_that_mixture_meV_per_atom": 0}, "notes_on_the_results": {"notes": ["Another state ties with parallel spins, which are shown by convention.", "Through their 2 O and 4 F, V1 and V2 each share corners with 6 V (V–O/F–V 147 to 161°). Through their 1 O and 5 F, V3 and V4 each share corners with 6 V (V–O/F–V 139 to 160°).", "Started from a learned potential's guess instead, DFT relaxes the crystal into another form, which isn't clearly lower.", "Another structure of this formula, one from the Materials Project in space group P1 too, lies 1 meV per atom above the crystal, which counts as a tie, and has nearly the same volume.", "The magnetic order is undecided, since the lowest states are too close to rank with confidence.", "Occupations of the d shells' natural orbitals, out of 1 for each spin, with U = 1 eV on V: V1, majority 0.92, 0.91, 0.23, 0.22, 0.14 and minority 0.21, 0.19, 0.10, 0.08 × 2; V2, majority 0.94, 0.36, 0.35, 0.31, 0.21 and minority 0.29, 0.20, 0.18 × 2, 0.08; V3, majority 0.98, 0.36, 0.31, 0.27, 0.20 and minority 0.28, 0.19 × 2, 0.18, 0.08; V4, majority 0.98, 0.35, 0.34, 0.30, 0.19 and minority 0.28, 0.19, 0.18 × 2, 0.07.", "The electrons with a U may settle in several states, and this is the lowest that a search found in this cell.", "The band gap is indirect, from the zone-boundary point k = (0, 0.5, 0) to a point near k = (0.04, −0.21, 0.04). Both edges of the gap belong to the majority spin. The least direct gap within one spin lies at the zone-boundary point k = (0, 0.5, 0.5). Here k is in the reciprocal axes of the conventional cell."]}, "run_times": {"relaxation_and_ground_state": ["The learned potential PET-OMat, first guess at the structure, which DFT may not use (16 atoms): 14 s on 4 vCPUs (AMD EPYC).", "r²SCAN+U single point, 73 runs (spin-polarised): from 9 s (32 atoms, 16 k-points, light settings) to 3.9 min (32 atoms, 96 k-points) on 16 vCPUs, summing to 36 min.", "r²SCAN+U single point, 22 runs (16 atoms, light settings): from 19 s (24 k-points, spin-polarised) to 63 s (32 k-points, spin-polarised) on 4 vCPUs (Intel Xeon), summing to 14 min.", "r²SCAN+U search for the lowest filling of the orbitals, 4 runs (16 atoms, spin-polarised, light settings): from 34 s to 3.5 min (both of those: 18 k-points) on 4 vCPUs (Intel Xeon), summing to 7.9 min.", "r²SCAN+U relaxation, 20 runs (spin-polarised): from 21 s (16 atoms, 60 k-points, 6 steps) to 2.5 min (32 atoms, 30 k-points, 8 steps) on 16 vCPUs, summing to 20 min.", "r²SCAN+U single point with band energies, 2 runs (16 atoms, 192 k-points, spin-polarised): 34 s (bands at 132 k-points) and 52 s (bands at 52 k-points) on 16 vCPUs.", "Together these used 17 vCPU-hours."]}}